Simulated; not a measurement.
{"formula": "Mn2NiSb6", "space_group": "P-31m", "property": "plasma frequency and Fermi velocity", "method": {"name": "r²SCAN", "program": "The DFT code and BoltzTraP2 26.3.1", "known_error": "In our tests on 28 metals, its plasma frequencies missed the measured ones by 13% in the median and were mostly too high, most of all in the magnets Fe and FeSn, at 1.7 and 2.6 times the measured."}, "notes": ["BoltzTraP2 interpolated the bands from 1163 irreducible k-points. The sums over the Fermi surface are at 300 K, without spin–orbit coupling. The plasma frequency is Drude's, unscreened. All electrons are taken to have one mean free path λ, which isn't calculated. Correlations that make electrons heavier are left out.", "These are the figures of the magnetic order that is given, and can change much with that order.", "The remaining notes are on the crystal's structure and ground state.", "r²SCAN can give a metal moments that are too large, or that the real one lacks, and can choose the wrong order."], "values": {"plasma_frequency_eV": 2.57, "rms_fermi_velocity_1e5_m_per_s": 3.83, "resistivity_times_mean_free_path_1e-16_ohm_m2": 30.1, "lowest_plasma_frequency_eV": 2.43, "highest_plasma_frequency_eV": 2.84, "resistivity_times_mean_free_path_along_best_axis_1e-16_ohm_m2": 24.4, "resistivity_times_mean_free_path_along_worst_axis_1e-16_ohm_m2": 34.0}, "structure": {"cell": {"a": 6.677, "c": 5.443}, "sites": [["Mn", "2c", "1/3", "2/3", 0], ["Ni", "1b", 0, 0, 0.5], ["Sb", "6k", 0.3516, 0, 0.2911]], "relaxed_in": "r²SCAN", "starting_structure": "a calculated one from the Alexandria database"}, "ground_state": {"method": "r²SCAN", "program": "dft", "energy_above_hull_meV_per_atom": 144, "magnetic_order": "antiferromagnetic"}, "notes_on_the_results": {"notes": ["The plasma frequency is 2.43 eV in the ab plane and 2.84 along c, with a root mean square of 2.57. On their own k-mesh, these sums have 0.40 states per eV and atom at the Fermi level.", "The resistivity times λ is 34.0 × 10⁻¹⁶ Ω m² in the ab plane and 24.4 along c, with a harmonic mean of 30.1."]}, "run_times": {"this_property": ["r²SCAN single point with band energies, 11 runs (18 atoms, 320 k-points, spin-polarised): from 42 s (bands at 72 k-points) to 2.6 min (bands at 320 k-points) on 16 vCPUs, summing to 18 min.", "BoltzTraP2, band interpolation and Boltzmann transport, 5 runs (18 atoms, 12 bands): from 3 s (32 irreducible k-points) to 12 s (1,163 irreducible k-points) on 4 vCPUs (Intel Xeon), summing to 30 s.", "Together these used 4.8 vCPU-hours."]}}